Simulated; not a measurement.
{"formula": "Li2Cr3(P2O7)2", "space_group": "P-1", "property": "refractive index and optical absorption", "method": {"name": "r²SCAN+U by independent particles, moved to HSE06's gap, without excitons, local fields, phonons or spin–orbit coupling", "program": "dft", "known_error": "We have no test on magnets, and in our tests on 54 other crystals with direct gaps over 1.2 eV, it missed the refractive index measured below the gap by 3% on average."}, "notes": ["In a magnet one shift for all transitions is crude, and those within an ion's own shell, which colour many such crystals, are missing.", "The onsets share the error of HSE06's gap. In our tests on 44 magnetic insulators of 3d metals, HSE06 missed the measured gap, mostly an edge of absorption, by 0.7 eV on average, and was usually too wide.", "The remaining notes are on the crystal's structure and ground state.", "In our tests on oxides, the gap in r²SCAN with a U missed measured ones by 0.5 eV on average, and was about as often too wide as too narrow.", "r²SCAN+U can choose the wrong magnetic order, or give one to a crystal that really has none."], "values": {"refractive_index_at_long_wavelengths": 1.66, "electronic_permittivity": 2.75, "refractive_index_at_589_nm": 1.67, "refractive_index_at_589_nm_by_polarisation": {"at 55° from c": 1.65, "at 29° from b": 1.68, "at 42° from a": 1.69}, "birefringence_at_long_wavelengths": 0.046, "birefringence_at_589_nm": 0.048, "abbe_number": 64, "onset_of_direct_absorption_at_1_per_μm_eV": 4.72, "onset_above_band_gap_eV": 0.09, "onset_of_direct_absorption_at_10_per_μm_eV": 7.24, "direct_absorption_at_589_nm_per_μm": 0, "efficiency_of_an_ideal_solar_cell_0.5_μm_thick_by_direct_absorption_percent": 0.0}, "structure": {"cell": {"a": 6.002, "b": 6.573, "c": 7.33, "alpha": 74.8, "beta": 77.31, "gamma": 71.27}, "sites": [["Li", "2i", 0.3804, 0.9687, 0.2993], ["Cr", "1a", 0, 0, 0], ["Cr", "2i", 0.2185, 0.4876, 0.3319], ["P", "2i", 0.1743, 0.7458, 0.6662], ["P", "2i", 0.3556, 0.3181, 0.9293], ["O", "2i", 0.0002, 0.0564, 0.2639], ["O", "2i", 0.0581, 0.6469, 0.5541], ["O", "2i", 0.2097, 0.5688, 0.8654], ["O", "2i", 0.2475, 0.1668, 0.8749], ["O", "2i", 0.344, 0.2868, 0.1432], ["O", "2i", 0.3927, 0.7099, 0.1799], ["O", "2i", 0.4087, 0.7744, 0.5567]], "relaxed_in": "r²SCAN+U (U = 1 eV on Cr)", "starting_structure": "a calculated one from the Materials Project"}, "ground_state": {"method": "r²SCAN+U", "program": "dft", "energy_above_hull_meV_per_atom": 58, "magnetic_order": "antiferromagnetic"}, "notes_on_the_results": {"notes": ["Every transition is moved up by 1.83 eV, which makes the least direct gap 4.65 eV, as in HSE06. The band gap in HSE06 is 4.63 eV, and without phonons nothing is absorbed between the two.", "The transition across r²SCAN+U's least direct gap is forbidden or nearly so: its Kane energy 2|p|²/m is under 0.01 eV. No transition at that point up to 3.0 eV higher has a mean Kane energy of 1 eV.", "Some polarisation reaches 1 per μm at 4.69 eV, and each has done so by 5.09 eV. But they don't all reach it at once until 6.70 eV.", "Up to 12 eV, the mean ε₂, smoothed by 0.1 eV, has peaks of 0.20 at 5.4 eV and 2.1 at 10.1 eV."]}, "run_times": {"this_property": ["HSE06 single point with band energies (46 atoms, 18 k-points, bands at 6 k-points, spin-polarised): 2.0 min on 32 vCPUs (Intel Xeon).", "r²SCAN+U single point with independent-particle optics (46 atoms, 90 k-points, 302 bands, k·p interpolation between the k-points, spin-polarised): 6.6 min on 16 vCPUs (Intel Xeon).", "r²SCAN+U single point with independent-particle optics (46 atoms, 90 k-points, 1 k-point for the optics, 97 empty bands, spin-polarised): 9.8 min on 16 vCPUs (Intel Xeon).", "Together these used 5.4 vCPU-hours."]}}